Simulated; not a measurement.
{"formula": "YTaB4", "space_group": "P6/mmm", "property": "plasma frequency and Fermi velocity", "method": {"name": "r²SCAN", "program": "The DFT code and BoltzTraP2 26.3.1", "known_error": "In our tests on 28 metals, its plasma frequencies missed the measured ones by 13% in the median and were mostly too high, most of all in the magnets Fe and FeSn, at 1.7 and 2.6 times the measured."}, "notes": ["BoltzTraP2 interpolated the bands from 1610 irreducible k-points. The sums over the Fermi surface are at 300 K, without spin–orbit coupling. The plasma frequency is Drude's, unscreened. All electrons are taken to have one mean free path λ, which isn't calculated. Correlations that make electrons heavier are left out."], "values": {"plasma_frequency_eV": 4.65, "rms_fermi_velocity_1e5_m_per_s": 7.77, "resistivity_times_mean_free_path_1e-16_ohm_m2": 18.5, "lowest_plasma_frequency_eV": 3.68, "highest_plasma_frequency_eV": 5.06, "resistivity_times_mean_free_path_along_best_axis_1e-16_ohm_m2": 15.7, "resistivity_times_mean_free_path_along_worst_axis_1e-16_ohm_m2": 28.9}, "structure": {"cell": {"a": 3.139, "c": 7.26}, "sites": [["Y", "1a", 0, 0, 0], ["Ta", "1b", 0, 0, 0.5], ["B", "4h", "1/3", "2/3", 0.2728]], "relaxed_in": "r²SCAN", "starting_structure": "a calculated one from the Open Quantum Materials Database"}, "ground_state": {"method": "r²SCAN", "program": "dft", "energy_above_hull_meV_per_atom": 0, "magnetic_order": "none"}, "notes_on_the_results": {"notes": ["The plasma frequency is 5.06 eV in the ab plane and 3.68 along c, with a root mean square of 4.65. On their own k-mesh, these sums have 0.14 states per eV and atom at the Fermi level.", "The resistivity times λ is 15.7 × 10⁻¹⁶ Ω m² in the ab plane and 28.9 along c, with a harmonic mean of 18.5."]}, "run_times": {"this_property": ["r²SCAN single point with band energies, 5 runs (6 atoms, 882 k-points): from 10 s (bands at 320 k-points) to 15 s (bands at 240 k-points) on 4 vCPUs (AMD EPYC), summing to 60 s.", "r²SCAN single point with band energies, 2 runs (6 atoms, 882 k-points): 8 s (bands at 595 k-points) and 9 s (bands at 1,610 k-points) on 16 vCPUs (AMD EPYC).", "BoltzTraP2, band interpolation and Boltzmann transport, 4 runs (6 atoms, 3 bands): from 7 s (108 irreducible k-points) to 30 s (1,610 irreducible k-points) on 4 vCPUs (AMD EPYC), summing to 56 s.", "Together these used 12 vCPU-minutes."]}}